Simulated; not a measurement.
{"formula": "NaSbS2", "space_group": "C2/c", "property": "relaxed structure and ground state", "method": {"name": "r²SCAN-L", "program": "VASP 6.6.1", "in_general": "The crystal is relaxed with density functional theory in VASP, a plane-wave PAW code, using r²SCAN-L, a meta-GGA functional that takes the density's Laplacian in place of the orbitals' kinetic energy, with spin. DFT starts from a learned potential's guess (PET-MAD or PET-OMat) where that lies near the starting structure, and from the starting structure too where the guess goes far. A few collinear magnetic orders are tried wherever a moment survives, and the relaxation keeps the starting symmetry unless such an order lowers it. All this is at 0 K, for perfectly ordered crystals, without zero-point energy, spin–orbit coupling, a Hubbard U or long-range dispersion forces. VASP gives the energies, forces and stresses, and our own optimiser moves the atoms and the cell, with the stress corrected for the finite cutoff. With moments it converges badly in VASP at these settings. In our tests on 16 small magnets a tenth of its runs failed, and only four crystals had a result after four or more hours on 16 CPUs. Four elements that it doesn't take here converged in it to energies that seem too low by over 0.1 eV per atom, and a compound could do the same.", "caveats": ["In our tests this functional took one or more elements, which it isn't run on, to energies that seem too low by over 0.1 eV per atom. A compound could do the same.", "It was published in P-1, but has C2/c within 0.1 Å."]}, "values": {"volume_Å3_per_atom": 24.18, "density_g_per_cm3": 3.59, "formation_energy_eV_per_atom": -0.795, "band_gap_eV": 1.17, "least_direct_gap_eV": 1.2, "magnetic_order": "none"}, "structure": {"cell": {"a": 8.261, "b": 8.306, "c": 6.86, "beta": 124.74}, "sites": [["Na", "4e", 0, 0.1341, 0.25], ["Sb", "4e", 0, 0.6023, 0.25], ["S", "8f", 0.2225, 0.411, 0.2426]], "relaxed_in": "r²SCAN-L", "starting_structure": "a measured one from the Crystallography Open Database", "before_relaxation": {"space_group": "P-1", "cell": {"a": 5.825, "b": 5.828, "c": 6.833, "alpha": 113.46, "beta": 113.48, "gamma": 90.07}, "sites": [["Na", "2i", 0.1338, 0.3684, 0.2495], ["Sb", "2i", 0.3972, 0.1027, 0.75], ["S", "2i", 0.1907, 0.8681, 0.2594], ["S", "2i", 0.3681, 0.6909, 0.7601]]}}, "measured": ["Measured at an unlisted temperature, in space group P-1: a = 5.825 Å, b = 5.828 Å, c = 6.833 Å, α = 113.46°, β = 113.48° and γ = 90.07° (Zhurnal Strukturnoi Khimii 20, 148, 1979; COD 1530128). The relaxed volume is 0.9% larger. The relaxed crystal is more symmetric than the measured one: its cell's shape differs by strains of up to 0.7%, and its atoms are displaced by up to 0.02 Å."], "notes_on_the_results": {"notes": ["Relaxed NaSbS₂: space group C2/c, 8 atoms in the primitive cell, 24.18 Å³ per atom, 3.59 g/cm³", "The crystal began in space group P-1 with 8 atoms in the primitive cell, and ended within 0.03 Å of this higher symmetry.", "Neighbours: Na has 6 S (2 at 2.90, 2 at 2.93 and 2 at 2.96 Å) [NaS₆ octahedron, angles 78 to 101°]. Sb has 4 S (2 at 2.45 and 2 at 2.78 Å, the nearest two 99° apart) [SbS₄, with angles of 86, 91, 99 and 175°]. S has 2 Sb at 2.45 and 2.78 Å and 3 Na (1 at 2.90, 1 at 2.93 and 1 at 2.96 Å). The shortest Sb–Sb distance is 3.83 Å and Na–Sb 3.89 Å.", "Formation energy: −0.795 eV per atom, from bcc Na (space group Im-3m), rhombohedral Sb (space group R-3m) and orthorhombic S₈ (space group Fddd).", "Magnetism: no moments survive from a start with parallel spins.", "Band gap (r²SCAN-L): 1.17 eV, indirect, from the zone-boundary point k = (0, 1, 0) to a point near k = (0.95, 0, −0.56). The least direct gap is 1.20 eV, at the zone-boundary point k = (0, 1, 0). Here k is in the reciprocal axes of the conventional cell."]}, "run_times": {"this_calculation": ["VASP, r²SCAN-L single point (8 atoms, 36 k-points, spin-polarised, light settings): 4.4 min on 4 vCPUs (AMD EPYC).", "The learned potential PET-OMat, finite-difference Hessian to precondition DFT's relaxation, 2 runs (8 atoms): 9 s each on 4 vCPUs (AMD EPYC).", "VASP, r²SCAN-L relaxation, 2 runs (8 atoms): 6.8 min (120 k-points, 4 steps) and 8.0 min (36 k-points, 5 steps) on 16 vCPUs (AMD EPYC).", "VASP, r²SCAN-L single point with band energies (8 atoms, 4×4×4 k-mesh, bands at 314 k-points): 7.1 min on 16 vCPUs (AMD EPYC).", "Together these used 6.2 vCPU-hours."]}}